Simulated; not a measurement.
{"material": "amorphous SiO₂/largely crystalline HfO₂ with an oxide layer of 75% Lu and 25% Be", "family": "dipole layers between amorphous silica and largely crystalline hafnia", "design": {"dopant": "Lu", "codopant": "Be", "share": 25}, "added_cations_1e14_per_cm2": {"Be": 1.81, "Lu": 5.44}, "method": "Learned potentials made this structure. NEP89 quenched the two films, and PET-MAD relaxed them, and then, with every mass set to 25 u, melted the middle of the stack at 5000 K, held it at 3200 K for 4.5 ps, cooled it to 1400 K in 9 ps and then to 100 K, and relaxed it. r²SCAN at 500 eV (PAW, Γ point, dipole correction) then relaxed it for up to 12 steps, towards 0.12 eV/Å. Atoms tagged 0 stayed where the potentials put them, and those tagged 2 moved as one body. The undoped stacks' and crystalline oxides' values were calculated beforehand in the DFT code, with the same PAW files. A threshold shift is the vacuum step of a blank, which is the same stack with a layer of HfO₂, less this stack's.", "check_against_measurements": "This method missed its check: for six elements, differences between mean shifts were 0.32 V off, where 0.25 was allowed and predicting no change gives 0.44. That supports a large change's direction, and not its size. The other quantities are unchecked. No measured shift was compared for Be. No measured shift was compared for Lu.", "limits": "There is no silicon channel, gate metal or fixed charge, and the layer was put at the interface by hand. The potentials have no explicit long-range electrostatics. PET-MAD's energies favour large dipoles more than r²SCAN's do, so it probably exaggerates differences between layers. The slab's free faces can set its gap. The melt's height is fixed by an assumed volume for each oxide, which the added thickness mostly repeats.", "note": "This is one small glass. Its step scatters from glass to glass by 0.6 to 1.2 V, depending on the layer, so only the mean of many is a prediction. A state's shares are as the DFT code divides it among the atoms, and another division would give other shares.", "zero_of_the_shifts": "The blank only adds HfO₂ to HfO₂, which should shift nothing, yet its vacuum step lies 0.26 ± 0.05 V from that of the stack with no layer, for an unknown cause. So the zero of these shifts is unsure by about that much, and those from the blank were mostly more negative than the measured ones. This layer's mean shift is negative from the blank and positive from the stack with no layer, so the calculation doesn't show which way it moves a threshold.", "threshold_shift_of_all_cells_V": {"mean": -0.246, "standard_error": 0.077, "cells": 128, "mean_from_the_stack_with_no_layer": 0.019}, "r2SCAN": {"vacuum_step_hafnia_less_silica_eV": -2.55, "slab_gap_eV": 3.496, "highest_filled_state_shares": {"O": 0.92, "Si": 0.03, "Hf": 0.0, "Lu": 0.05, "Be": 0.0}, "lowest_empty_state_shares": {"O": 0.39, "Si": 0.0, "Hf": 0.6, "Lu": 0.0, "Be": 0.0}, "threshold_shift_V": 0.693, "largest_force_left_eV_per_angstrom": 0.107, "dopants": {"Be": {"effective_coordination_number": 2.95, "oxygen_bond_angstrom": 1.539, "share_of_its_oxygens_on_Si": 0.5, "share_of_its_oxygens_on_Hf": 0.33}, "Lu": {"effective_coordination_number": 5.12, "oxygen_bond_angstrom": 2.194, "share_of_its_oxygens_on_Si": 0.36, "share_of_its_oxygens_on_Hf": 0.6}}, "Si_O_Si_bridges": 43, "oxygens_on_one_Si": 10, "O_O_bonds": 0}, "structure_from_the_learned_potentials": {"cell_angstrom": [10.5, 10.5, 29.0], "elements": "O O Si O Si O O O O O Si Si O O O O O O O Si O O Si O O O O O Si O O O O Si O Si O Si O O Si O O O Si O O O Si O Si Si Si Si Si O O O O O O O O O Si Si Si Si O Si O Si Hf O O O Hf Hf O O O O O O Hf Hf O O O O O O O O O O O O O O O Hf Hf O O Hf Hf O O Hf Hf O O O Hf O O Hf Hf Hf O Hf O O O O O Hf O O Hf Hf O Hf O O O O Hf Hf O O Hf Hf Lu Lu O Lu O O O Lu Lu O O O Be O Be Lu O O O", "tags": "0001001101111000001110110011010100000101011001001011111111001111100000001122122121212221211112212222221121111222212211221121211222112111121211121111111111111111111", "positions_angstrom": [[3.497, 2.172, 6.471], [4.709, 10.22, 8.798], [0.591, 2.062, 8.833], [7.443, 2.585, 9.45], [2.102, 1.363, 6.481], [1.678, 7.81, 5.373], [0.921, 2.033, 10.442], [2.908, 3.493, 11.421], [9.574, 1.588, 8.489], [8.732, 0.735, 10.805], [6.853, 4.005, 9.962], [0.261, 7.053, 12.15], [5.484, 3.81, 10.869], [1.025, 2.388, 5.816], [9.637, 4.157, 6.564], [4.038, 8.484, 6.025], [7.383, 0.137, 8.44], [5.687, 0.768, 6.631], [5.23, 7.82, 10.791], [4.164, 4.525, 11.465], [10.145, 6.448, 10.756], [10.448, 8.305, 9.106], [4.627, 1.014, 9.748], [7.874, 4.713, 10.941], [1.365, 6.654, 7.754], [8.922, 6.267, 8.185], [7.907, 7.738, 10.226], [2.439, 7.918, 10.002], [2.509, 8.99, 6.131], [9.72, 0.469, 13.36], [2.26, 10.498, 5.606], [3.246, 1.003, 10.537], [4.19, 7.248, 8.402], [8.236, 1.189, 9.308], [9.948, 6.637, 5.838], [6.011, 10.142, 7.772], [7.526, 5.428, 6.144], [3.937, 7.227, 9.984], [5.747, 3.474, 6.546], [6.858, 9.42, 12.045], [4.978, 2.168, 7.085], [4.29, 2.456, 14.257], [2.208, 1.473, 12.899], [4.911, 2.234, 8.729], [9.001, 5.64, 6.693], [6.985, 6.962, 12.692], [5.216, 6.1, 6.506], [1.629, 1.094, 8.03], [3.629, 1.083, 13.863], [0.963, 3.523, 8.193], [6.762, 7.919, 11.419], [9.292, 7.165, 9.533], [6.137, 0.339, 12.249], [2.289, 2.021, 11.324], [10.17, 9.441, 13.728], [3.746, 5.721, 10.486], [10.403, 8.649, 12.331], [9.555, 2.775, 12.494], [6.573, 4.87, 8.599], [2.074, 9.091, 7.684], [3.976, 8.121, 15.077], [5.825, 0.956, 10.799], [7.261, 1.353, 12.888], [4.732, 0.216, 13.025], [8.805, 1.356, 12.308], [6.244, 4.941, 6.992], [4.938, 7.596, 7.034], [1.471, 7.997, 8.679], [6.199, 8.6, 7.306], [1.042, 6.544, 6.155], [1.518, 5.007, 5.871], [0.704, 3.779, 6.591], [9.905, 3.833, 19.508], [2.182, 10.376, 17.65], [6.223, 6.419, 21.812], [9.723, 3.896, 21.622], [6.078, 4.319, 19.133], [7.972, 5.303, 22.104], [7.968, 9.183, 23.558], [4.259, 7.906, 19.868], [6.223, 3.894, 21.62], [4.234, 5.217, 20.007], [2.722, 6.418, 21.813], [0.932, 10.402, 19.96], [4.472, 5.304, 22.104], [0.971, 0.056, 22.09], [7.976, 6.744, 23.624], [8.026, 4.776, 19.85], [9.722, 1.175, 21.804], [9.824, 9.846, 17.798], [4.506, 10.457, 19.882], [9.251, 2.121, 18.658], [4.607, 2.941, 18.915], [4.47, 9.184, 23.561], [4.472, 6.743, 23.627], [5.95, 6.023, 18.084], [6.219, 9.147, 21.608], [4.47, 3.93, 23.573], [9.722, 6.421, 21.802], [4.47, 1.488, 23.618], [9.722, 9.15, 21.606], [6.223, 7.893, 23.194], [5.94, 9.105, 19.539], [6.06, 8.928, 17.585], [2.722, 9.144, 21.608], [8.551, 2.426, 16.656], [0.494, 0.984, 18.121], [7.894, 9.831, 19.918], [9.063, 8.624, 14.626], [0.971, 5.304, 22.103], [9.722, 7.891, 23.189], [0.973, 3.93, 23.575], [0.972, 1.487, 23.62], [4.351, 5.593, 15.763], [2.722, 7.893, 23.195], [2.721, 1.17, 21.802], [7.758, 0.741, 16.233], [5.046, 7.276, 16.628], [9.722, 2.637, 23.202], [6.222, 2.636, 23.2], [1.244, 7.897, 19.474], [2.878, 3.648, 19.458], [7.971, 3.93, 23.576], [6.867, 7.313, 15.644], [2.72, 3.894, 21.619], [1.652, 7.085, 15.739], [1.222, 2.585, 19.198], [4.47, 0.054, 22.088], [0.967, 6.742, 23.624], [6.222, 1.171, 21.806], [9.674, 8.793, 19.467], [2.753, 6.589, 19.29], [7.972, 1.488, 23.622], [2.736, 9.46, 19.373], [0.14, 1.792, 16.351], [8.586, 7.571, 18.401], [1.112, 5.126, 20.048], [0.97, 9.182, 23.56], [0.881, 5.412, 16.423], [7.972, 0.057, 22.089], [9.065, 3.366, 14.985], [3.144, 0.288, 15.136], [2.423, 9.105, 15.928], [2.722, 2.636, 23.198], [8.533, 4.672, 12.889], [8.062, 5.837, 17.23], [0.944, 9.53, 14.673], [2.956, 6.32, 14.144], [9.828, 6.332, 13.328], [9.621, 6.345, 15.91], [3.231, 7.991, 17.695], [0.406, 2.521, 14.358], [5.31, 4.115, 14.743], [1.442, 4.371, 14.885], [9.915, 4.646, 17.72], [7.107, 3.728, 17.412], [6.894, 6.625, 14.19], [1.771, 6.753, 12.507], [9.522, 7.117, 14.642], [8.032, 9.214, 16.562], [7.088, 5.096, 14.364], [4.36, 5.035, 13.002], [2.448, 5.068, 17.938]]}, "structure_after_r2SCAN": {"cell_angstrom": [10.5, 10.5, 29.0], "elements": "O O Si O Si O O O O O Si Si O O O O O O O Si O O Si O O O O O Si O O O O Si O Si O Si O O Si O O O Si O O O Si O Si Si Si Si Si O O O O O O O O O Si Si Si Si O Si O Si Hf O O O Hf Hf O O O O O O Hf Hf O O O O O O O O O O O O O O O Hf Hf O O Hf Hf O O Hf Hf O O O Hf O O Hf Hf Hf O Hf O O O O O Hf O O Hf Hf O Hf O O O O Hf Hf O O Hf Hf Lu Lu O Lu O O O Lu Lu O O O Be O Be Lu O O O", "tags": "0001001101111000001110110011010100000101011001001011111111001111100000001122122121212221211112212222221121111222212211221121211222112111121211121111111111111111111", "positions_angstrom": [[3.497, 2.172, 6.471], [4.709, 10.22, 8.798], [0.591, 2.062, 8.833], [7.442, 2.571, 9.473], [2.102, 1.363, 6.481], [1.678, 7.81, 5.373], [0.893, 2.025, 10.438], [2.887, 3.477, 11.388], [9.574, 1.588, 8.489], [8.688, 0.639, 10.769], [6.834, 3.99, 9.949], [0.178, 6.944, 12.062], [5.463, 3.748, 10.835], [1.025, 2.388, 5.816], [9.637, 4.157, 6.564], [4.038, 8.484, 6.025], [7.383, 0.137, 8.44], [5.687, 0.768, 6.631], [5.226, 7.907, 10.726], [4.176, 4.48, 11.466], [10.124, 6.355, 10.657], [10.448, 8.305, 9.106], [4.618, 1.01, 9.734], [7.839, 4.695, 10.941], [1.365, 6.654, 7.754], [8.922, 6.267, 8.185], [7.914, 7.752, 10.227], [2.436, 7.909, 10.003], [2.509, 8.99, 6.131], [9.6, 0.383, 13.256], [2.26, 10.498, 5.606], [3.237, 0.996, 10.52], [4.19, 7.248, 8.402], [8.236, 1.189, 9.308], [9.948, 6.637, 5.838], [6.011, 10.142, 7.772], [7.526, 5.428, 6.144], [3.936, 7.239, 9.981], [5.747, 3.474, 6.546], [6.838, 9.378, 12.104], [4.978, 2.168, 7.085], [4.037, 2.32, 14.426], [2.135, 1.411, 12.844], [4.911, 2.234, 8.729], [9.001, 5.64, 6.693], [6.869, 6.856, 12.594], [5.216, 6.1, 6.506], [1.629, 1.094, 8.03], [3.498, 0.958, 13.844], [0.963, 3.523, 8.193], [6.736, 7.906, 11.381], [9.286, 7.169, 9.505], [6.088, 0.295, 12.235], [2.269, 2.006, 11.288], [9.935, 9.322, 13.567], [3.809, 5.749, 10.557], [10.284, 8.54, 12.201], [9.493, 2.706, 12.394], [6.573, 4.87, 8.599], [2.074, 9.091, 7.684], [3.669, 7.817, 14.862], [5.809, 0.902, 10.786], [7.19, 1.359, 12.845], [4.688, 0.207, 13.018], [8.712, 1.314, 12.228], [6.244, 4.941, 6.992], [4.938, 7.596, 7.034], [1.471, 7.997, 8.679], [6.199, 8.6, 7.306], [1.042, 6.544, 6.155], [1.518, 5.007, 5.871], [0.704, 3.779, 6.591], [9.486, 3.534, 19.231], [1.768, 10.099, 17.417], [5.782, 6.029, 21.542], [9.282, 3.506, 21.352], [5.651, 4.08, 18.812], [7.531, 4.914, 21.834], [7.527, 8.793, 23.288], [3.837, 7.533, 19.655], [5.781, 3.504, 21.35], [3.804, 4.866, 19.735], [2.281, 6.028, 21.544], [0.498, 10.057, 19.698], [4.031, 4.914, 21.834], [0.53, -0.334, 21.82], [7.534, 6.354, 23.354], [7.572, 4.38, 19.581], [9.28, 0.785, 21.534], [9.35, 9.57, 17.547], [4.1, 10.071, 19.632], [8.818, 1.842, 18.37], [4.197, 2.682, 18.541], [4.028, 8.794, 23.292], [4.031, 6.353, 23.357], [5.629, 5.88, 17.944], [5.778, 8.757, 21.338], [4.029, 3.54, 23.303], [9.281, 6.031, 21.532], [4.029, 1.098, 23.349], [9.281, 8.76, 21.336], [5.782, 7.503, 22.925], [5.545, 8.698, 19.285], [5.667, 8.806, 17.338], [2.281, 8.754, 21.338], [8.264, 2.282, 16.389], [0.069, 0.664, 17.879], [7.462, 9.51, 19.691], [8.766, 8.53, 14.4], [0.53, 4.914, 21.833], [9.281, 7.502, 22.919], [0.532, 3.54, 23.305], [0.53, 1.097, 23.351], [4.129, 5.331, 15.745], [2.281, 7.503, 22.925], [2.28, 0.781, 21.533], [7.429, 0.647, 15.88], [4.713, 7.114, 16.431], [9.281, 2.247, 22.932], [5.78, 2.246, 22.93], [0.808, 7.561, 19.172], [2.462, 3.316, 19.144], [7.529, 3.54, 23.306], [6.521, 7.24, 15.453], [2.279, 3.504, 21.349], [1.357, 6.818, 15.595], [0.791, 2.262, 18.954], [4.029, -0.335, 21.818], [0.526, 6.353, 23.354], [5.78, 0.781, 21.536], [9.242, 8.468, 19.2], [2.327, 6.275, 19.056], [7.53, 1.098, 23.353], [2.326, 9.145, 19.117], [-0.173, 1.552, 16.135], [8.137, 7.242, 18.223], [0.682, 4.782, 19.778], [0.529, 8.792, 23.291], [0.479, 5.191, 16.193], [7.53, -0.332, 21.819], [8.936, 3.304, 14.824], [2.953, 0.0, 14.977], [2.141, 8.848, 15.723], [2.28, 2.247, 22.928], [8.414, 4.575, 12.902], [7.654, 5.627, 16.852], [0.644, 9.348, 14.589], [2.718, 5.91, 14.062], [9.722, 6.248, 13.234], [9.308, 6.298, 15.766], [2.892, 7.762, 17.488], [0.281, 2.317, 14.2], [5.259, 3.851, 14.928], [1.233, 4.196, 14.694], [9.444, 4.339, 17.428], [6.611, 3.541, 16.958], [6.618, 6.502, 14.047], [1.675, 6.621, 12.429], [9.302, 7.056, 14.488], [7.608, 9.116, 16.262], [6.946, 5.032, 14.411], [4.362, 4.854, 13.035], [2.005, 4.775, 17.678]]}, "run_times": ["melt and quench of 2 cells with the learned potential PET-MAD, 64 runs (163 atoms): 2,660 to 5,688 s each on 4 vCPUs (AMD EPYC, Intel Xeon).", "r²SCAN relaxation, 128 runs (163 atoms): 134 to 571 s each on 16 vCPUs (AMD EPYC, Intel Xeon).", "HSE06 single point, 4 runs (163 atoms): 427 to 854 s each on 16 vCPUs (AMD EPYC, Intel Xeon)."]}